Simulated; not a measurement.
{"material": "monolayer PtTe₂ on RhTe₂", "family": "contacts to monolayer semiconductors", "design": {"channel": "1T-PtTe2", "contact": "RhTe2", "face": null}, "system": "monolayer PtTe₂ on RhTe₂", "channel": "PtTe₂", "contact": "RhTe₂", "contact_structure": "1T", "contact_face": "(0001)", "method": "One unstrained sheet on a slab of the contact, relaxed in r²SCAN+rVV10 by our DFT code, with 0.1 eV of Gaussian smearing, from a structure that the learned potential PET-MAD had chosen and relaxed. The free sheet's HSE06 band edges, with spin–orbit shifts from r²SCAN in VASP, are placed by the electrostatic potential at the sheet's innermost atoms. The values are the cells' weighted mean.", "check_against_measurements": {"summary": "Against published spectra of 18 monolayers on clean conductors (such as those of Bruix et al.), hole barriers were 0.20 eV off (root mean square, and 0.64 at worst), and the change from one channel to another 0.13 eV off, while three monolayer transistors' electron barriers (Xing et al. and Liu et al.) were 0.16 to 0.63 eV under the calculated ones. The change from one contact to another is much less sure: in those spectra it was 0.23 eV off, no better than predicting no change (0.20), and in devices, mostly of thicker flakes that were calculated as one sheet, it was 0.34 eV off against 0.42, a gain that rests on one laboratory's series, with only 5 of 14 large calculated changes measured at half their size or more. One more measured contact gave no result, as its relaxation didn't settle. A later comparison, with one spectrum each of MoSSe, WSSe, PtTe₂, phosphorene, arsenene and PbI₂ (such as that of Sakano et al.), was worse: their hole barriers were 0.38 eV off (0.73 for phosphorene), and a change of channel 0.41 eV, against 0.73 for predicting none. Beyond those, only the dichalcogenides of Mo and W, PtSe₂, InSe and GaSe were compared. The other properties, the metallic compounds and most of the other contacts weren't.", "properties": {"electron barrier": {"bar": "missed, with an error of 0.23 eV in a change of contact in spectra, against 0.20 for predicting no change, though it met the bar in devices and, over all the spectra, for a change of channel", "least_change_taken_as_resolved": "0.45 eV"}, "hole barrier": {"bar": "missed, with an error of 0.23 eV in a change of contact in spectra, against 0.20 for predicting no change, though it met the bar in devices and, over all the spectra, for a change of channel", "least_change_taken_as_resolved": "0.45 eV"}}, "failed": {"a barrier's change between two contacts, against spectra": "an error in a change of 0.23 eV, against a bar of 0.40 and 0.20 for predicting no change, though it beat that against devices"}}, "limits": "This is an ideal, clean and static contact to an undoped sheet, unlike a metal that is evaporated straight onto one. The free sheet's edges are moved rigidly, which leaves out the contact's screening of the gap and the mixing of their states. Barriers read from transistors can be far lower. Only pure Fe, Co and Ni have spin, and no charge density wave is looked for, though a contact's free top layer can relax into one. The sheet can shift one thin slab's work function by up to about 0.3 eV.", "caution": "Some of these results are doubtful; see the notes after them.", "definitions": "The electron barrier is the sheet's conduction edge less the Fermi level, and the hole barrier the Fermi level less its valence edge. The spacing is between the two facing planes of atoms. The work of separation parts the two without letting either relax.", "free_sheet": {"structure": "1T", "lattice_A": [3.959, 3.959], "ionisation_energy_eV": 4.578, "electron_affinity_eV": 3.926}, "values": {"electron_barrier_eV": 0.83, "hole_barrier_eV": -0.179, "work_function_of_slab_underside_eV": 5.18, "vacuum_level_change_on_adding_sheet_eV": -0.486, "rigid_work_of_separation_J_per_m2": 0.553, "spacing_between_outer_planes_A": 2.935}, "cells": [{"contact_thickness": "2 layers", "contact_strains": [0.0097, 0.0097], "area_A2": 13.57, "weight": 0.755, "values": {"electron_barrier_eV": 0.879, "hole_barrier_eV": -0.228, "work_function_of_slab_underside_eV": 5.189, "vacuum_level_change_on_adding_sheet_eV": -0.446, "rigid_work_of_separation_J_per_m2": 0.593, "spacing_between_outer_planes_A": 2.868}, "largest_force_eV_per_A": 0.009, "structure_from_learned_potential": {"cell_A": [[3.959, 0.0, 0.0], [-1.979, 3.428, 0.0], [0.0, 0.0, 27.931]], "symbols": ["Te", "Pt", "Te", "Te", "Rh", "Te", "Te", "Rh", "Te"], "positions_A": [[3.988, 0.015, 20.93], [3.988, 2.3, 19.505], [5.969, 1.157, 18.092], [0.021, 0.035, 15.179], [2.001, 1.175, 13.806], [0.024, 2.322, 12.448], [0.0, 0.0, 9.712], [1.979, 1.143, 8.381], [0.0, 2.286, 7.0]]}, "structure_after_dft": {"cell_A": [[3.959, 0.0, 0.0], [-1.979, 3.428, 0.0], [0.0, 0.0, 27.931]], "symbols": ["Te", "Pt", "Te", "Te", "Rh", "Te", "Te", "Rh", "Te"], "positions_A": [[3.981, 0.015, 20.846], [3.982, 2.301, 19.435], [5.961, 1.158, 18.035], [0.012, 0.012, 15.167], [1.991, 1.155, 13.831], [0.011, 2.298, 12.467], [0.0, 0.0, 9.76], [1.979, 1.143, 8.436], [0.0, 2.286, 7.062]]}}, {"contact_thickness": "2 layers", "contact_strains": [-0.0299, -0.0299], "area_A2": 162.85, "weight": 0.245, "values": {"electron_barrier_eV": 0.677, "hole_barrier_eV": -0.026, "work_function_of_slab_underside_eV": 5.153, "vacuum_level_change_on_adding_sheet_eV": -0.61, "rigid_work_of_separation_J_per_m2": 0.432, "spacing_between_outer_planes_A": 3.142}, "largest_force_eV_per_A": 0.029, "structure_from_learned_potential": {"cell_A": [[0.0, 13.713, 0.0], [-11.876, -6.856, 0.0], [0.0, 0.0, 28.797]], "symbols": ["Te", "Pt", "Te", "Te", "Pt", "Te", "Te", "Pt", "Te", "Te", "Pt", "Te", "Te", "Pt", "Te", "Te", "Pt", "Te", "Te", "Pt", "Te", "Te", "Pt", "Te", "Te", "Pt", "Te", "Te", "Pt", "Te", "Te", "Pt", "Te", "Te", "Pt", "Te", "Te", "Te", "Te", "Te", "Te", "Te", "Te", "Te", "Te", "Te", "Te", "Te", "Te", "Rh", "Rh", "Rh", "Rh", "Rh", "Rh", "Rh", "Rh", "Rh", "Rh", "Rh", "Rh", "Rh", "Te", "Te", "Te", "Te", "Te", "Te", "Te", "Te", "Te", "Te", "Te", "Te", "Te", "Te", "Te", "Te", "Te", "Te", "Te", "Te", "Te", "Te", "Te", "Te", "Te", "Te", "Rh", "Rh", "Rh", "Rh", "Rh", "Rh", "Rh", "Rh", "Rh", "Rh", "Rh", "Rh", "Rh", "Te", "Te", "Te", "Te", "Te", "Te", "Te", "Te", "Te", "Te", "Te", "Te", "Te"], "positions_A": [[-16.31, 4.735, 21.759], [-16.314, 7.01, 20.315], [-14.326, 5.863, 18.893], [-12.372, 4.702, 21.797], [-12.349, 6.972, 20.339], [-10.389, 5.819, 18.893], [-14.324, 8.136, 21.742], [-14.338, 10.401, 20.266], [-12.333, 9.226, 18.887], [-16.324, 11.555, 21.664], [-16.317, 13.846, 20.254], [-14.333, 12.682, 18.841], [-10.362, 8.091, 21.767], [-10.374, 10.384, 20.333], [-8.375, 9.257, 18.919], [-12.373, 11.535, 21.717], [-12.387, 13.834, 20.304], [-10.396, 12.668, 18.926], [-14.36, 14.992, 21.722], [-14.344, 17.293, 20.331], [-12.39, 16.134, 18.893], [-6.405, 8.118, 21.711], [-6.408, 10.425, 20.324], [-4.419, 9.312, 18.879], [-8.4, 11.55, 21.752], [-8.428, 13.846, 20.334], [-6.43, 12.726, 18.929], [-10.428, 14.976, 21.76], [-10.415, 17.262, 20.338], [-8.464, 16.125, 18.896], [-6.435, 15.005, 21.724], [-6.443, 17.273, 20.268], [-4.461, 16.128, 18.854], [-8.417, 18.392, 21.738], [-8.395, 20.676, 20.309], [-6.431, 19.562, 18.844], [-0.024, 0.017, 15.718], [-0.931, 3.762, 15.676], [-3.614, 1.034, 15.685], [-6.384, -1.623, 15.58], [-9.196, -4.208, 15.604], [-1.841, 7.432, 15.695], [-4.558, 4.748, 15.74], [-7.234, 2.095, 15.653], [-10.03, -0.473, 15.583], [-2.745, 11.044, 15.706], [-5.543, 8.396, 15.679], [-8.243, 5.786, 15.699], [-10.929, 3.192, 15.703], [-1.499, 1.624, 14.22], [-2.468, 5.332, 14.21], [-5.098, 2.647, 14.206], [-7.875, 0.013, 14.157], [-10.695, -2.592, 14.168], [-3.407, 8.96, 14.217], [-6.109, 6.269, 14.213], [-8.797, 3.672, 14.215], [-11.6, 1.121, 14.204], [-4.216, -1.07, 14.199], [-7.037, -3.744, 14.169], [-9.78, 7.346, 14.213], [-0.613, 11.61, 14.246], [-2.09, -0.498, 12.757], [-2.998, 3.211, 12.731], [-5.717, 0.543, 12.738], [-8.532, -2.108, 12.725], [-11.256, -4.738, 12.738], [-4.007, 6.865, 12.73], [-6.67, 4.175, 12.732], [-9.445, 1.59, 12.737], [-0.346, 5.868, 12.737], [-4.893, 10.548, 12.735], [-7.638, 7.842, 12.742], [-10.356, 5.233, 12.759], [-1.274, 9.53, 12.758], [0.0, 0.0, 9.946], [-0.914, 3.692, 9.946], [-3.654, 1.055, 9.946], [-6.395, -1.582, 9.946], [-9.135, -4.219, 9.946], [-1.827, 7.384, 9.946], [-4.568, 4.747, 9.946], [-7.308, 2.11, 9.946], [-10.049, -0.527, 9.946], [-2.741, 11.076, 9.946], [-5.481, 8.439, 9.946], [-8.222, 5.802, 9.946], [-10.962, 3.164, 9.946], [-1.522, 1.582, 8.503], [-2.436, 5.274, 8.503], [-5.177, 2.637, 8.503], [-7.917, 0.0, 8.503], [-10.658, -2.637, 8.503], [-3.35, 8.966, 8.503], [-6.09, 6.329, 8.503], [-8.831, 3.692, 8.503], [-11.571, 1.055, 8.503], [-4.263, -1.055, 8.503], [-7.004, -3.692, 8.503], [-9.744, 7.384, 8.503], [-0.609, 11.603, 8.503], [-2.132, -0.527, 7.0], [-3.045, 3.164, 7.0], [-5.786, 0.527, 7.0], [-8.526, -2.11, 7.0], [-11.267, -4.747, 7.0], [-3.959, 6.856, 7.0], [-6.699, 4.219, 7.0], [-9.44, 1.582, 7.0], [-0.304, 5.802, 7.0], [-4.872, 10.548, 7.0], [-7.613, 7.911, 7.0], [-10.353, 5.274, 7.0], [-1.218, 9.494, 7.0]]}, "structure_after_dft": {"cell_A": [[0.0, 13.713, 0.0], [-11.876, -6.856, 0.0], [0.0, 0.0, 28.797]], "symbols": ["Te", "Pt", "Te", "Te", "Pt", "Te", "Te", "Pt", "Te", "Te", "Pt", "Te", "Te", "Pt", "Te", "Te", "Pt", "Te", "Te", "Pt", "Te", "Te", "Pt", "Te", "Te", "Pt", "Te", "Te", "Pt", "Te", "Te", "Pt", "Te", "Te", "Pt", "Te", "Te", "Te", "Te", "Te", "Te", "Te", "Te", "Te", "Te", "Te", "Te", "Te", "Te", "Rh", "Rh", "Rh", "Rh", "Rh", "Rh", "Rh", "Rh", "Rh", "Rh", "Rh", "Rh", "Rh", "Te", "Te", "Te", "Te", "Te", "Te", "Te", "Te", "Te", "Te", "Te", "Te", "Te", "Te", "Te", "Te", "Te", "Te", "Te", "Te", "Te", "Te", "Te", "Te", "Te", "Te", "Rh", "Rh", "Rh", "Rh", "Rh", "Rh", "Rh", "Rh", "Rh", "Rh", "Rh", "Rh", "Rh", "Te", "Te", "Te", "Te", "Te", "Te", "Te", "Te", "Te", "Te", "Te", "Te", "Te"], "positions_A": [[-16.292, 4.788, 21.668], [-16.288, 7.066, 20.238], [-14.295, 5.913, 18.859], [-12.351, 4.751, 21.724], [-12.327, 7.022, 20.284], [-10.379, 5.871, 18.852], [-14.31, 8.195, 21.657], [-14.317, 10.45, 20.179], [-12.312, 9.26, 18.835], [-16.306, 11.606, 21.552], [-16.297, 13.901, 20.17], [-14.32, 12.735, 18.779], [-10.334, 8.152, 21.674], [-10.353, 10.433, 20.236], [-8.349, 9.309, 18.852], [-12.354, 11.584, 21.605], [-12.37, 13.886, 20.215], [-10.386, 12.72, 18.857], [-14.336, 15.035, 21.63], [-14.322, 17.345, 20.27], [-12.378, 16.194, 18.846], [-6.384, 8.182, 21.601], [-6.381, 10.487, 20.228], [-4.389, 9.375, 18.824], [-8.38, 11.611, 21.632], [-8.41, 13.905, 20.227], [-6.398, 12.794, 18.861], [-10.404, 15.025, 21.654], [-10.398, 17.317, 20.267], [-8.458, 16.191, 18.828], [-6.42, 15.062, 21.609], [-6.424, 17.328, 20.172], [-4.435, 16.175, 18.787], [-8.391, 18.451, 21.632], [-8.373, 20.73, 20.222], [-6.411, 19.619, 18.777], [-0.032, 0.026, 15.741], [-0.941, 3.801, 15.695], [-3.605, 1.023, 15.714], [-6.385, -1.66, 15.6], [-9.213, -4.207, 15.616], [-1.83, 7.444, 15.7], [-4.544, 4.749, 15.739], [-7.179, 2.079, 15.673], [-10.009, -0.462, 15.585], [-2.742, 11.021, 15.736], [-5.556, 8.364, 15.695], [-8.233, 5.775, 15.723], [-10.888, 3.193, 15.726], [-1.5, 1.647, 14.275], [-2.467, 5.353, 14.227], [-5.064, 2.644, 14.232], [-7.848, 0.006, 14.207], [-10.696, -2.583, 14.213], [-3.42, 8.953, 14.255], [-6.11, 6.253, 14.233], [-8.755, 3.654, 14.26], [-11.584, 1.127, 14.245], [-4.216, -1.08, 14.262], [-7.042, -3.765, 14.211], [-9.771, 7.339, 14.268], [-0.601, 11.6, 14.316], [-2.082, -0.495, 12.853], [-2.976, 3.223, 12.772], [-5.7, 0.536, 12.794], [-8.526, -2.113, 12.786], [-11.246, -4.742, 12.81], [-4.017, 6.871, 12.767], [-6.649, 4.153, 12.771], [-9.425, 1.577, 12.797], [-0.335, 5.875, 12.785], [-4.902, 10.55, 12.796], [-7.64, 7.828, 12.79], [-10.339, 5.213, 12.844], [-1.279, 9.529, 12.829], [0.0, 0.0, 10.014], [-0.914, 3.692, 10.014], [-3.654, 1.055, 10.014], [-6.395, -1.582, 10.014], [-9.135, -4.219, 10.014], [-1.827, 7.384, 10.014], [-4.568, 4.747, 10.014], [-7.308, 2.11, 10.014], [-10.049, -0.527, 10.014], [-2.741, 11.076, 10.014], [-5.481, 8.439, 10.014], [-8.222, 5.802, 10.014], [-10.962, 3.164, 10.014], [-1.522, 1.582, 8.597], [-2.436, 5.274, 8.597], [-5.177, 2.637, 8.597], [-7.917, 0.0, 8.597], [-10.658, -2.637, 8.597], [-3.35, 8.966, 8.597], [-6.09, 6.329, 8.597], [-8.831, 3.692, 8.597], [-11.571, 1.055, 8.597], [-4.263, -1.055, 8.597], [-7.004, -3.692, 8.597], [-9.744, 7.384, 8.597], [-0.609, 11.603, 8.597], [-2.132, -0.527, 7.09], [-3.045, 3.164, 7.09], [-5.786, 0.527, 7.09], [-8.526, -2.11, 7.09], [-11.267, -4.747, 7.09], [-3.959, 6.856, 7.09], [-6.699, 4.219, 7.09], [-9.44, 1.582, 7.09], [-0.304, 5.802, 7.09], [-4.872, 10.548, 7.09], [-7.613, 7.911, 7.09], [-10.353, 5.274, 7.09], [-1.218, 9.494, 7.09]]}}], "notes_on_the_results": {"notes": ["in the second cell, the contact's top layer has distorted, by up to 0.13 Å, as in a charge density wave that fits this cell or by the sheet's pull, while the slab's bottom was held flat, so the barriers and the step in the vacuum level include any change that this makes in the contact", "a negative hole barrier means that there is none, and its size is overstated, by up to 0.33 eV, since in the slab's own method, which has no spin–orbit coupling, that band begins to fill so much later"]}, "run_times": ["starting structure from the learned potential PET-MAD, 2 runs (9 to 114 atoms): 18 to 32 s each on 16 vCPUs (AMD EPYC).", "r²SCAN+rVV10 relaxation in our DFT code (9 atoms): 38 s on 16 vCPUs (AMD EPYC).", "r²SCAN+rVV10 single point in our DFT code (9 atoms): 21 s on 16 vCPUs (AMD EPYC).", "r²SCAN+rVV10 single points on the whole and its two parts in our DFT code (9 atoms): 39 s on 16 vCPUs (Intel Xeon).", "r²SCAN+rVV10 relaxation in our DFT code (114 atoms): 851 s on 60 vCPUs (AMD EPYC).", "r²SCAN+rVV10 single point in our DFT code (114 atoms): 290 s on 60 vCPUs (AMD EPYC).", "r²SCAN+rVV10 single points on the whole and its two parts in our DFT code (114 atoms): 222 s on 60 vCPUs (AMD EPYC)."]}